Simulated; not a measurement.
{"formula": "BaSc3(BO3)4", "space_group": "R32", "property": "magnetic moments under pressure", "method": {"name": "r²SCAN, from cells of slightly less and more volume with the shape and atoms relaxed, at 0 K", "program": "dft", "known_error": "In our tests of r²SCAN on three strongly magnetic metals, the net moment's fall with pressure was within 12% of the measured one in two of them, but three times too small in YFe₂, and in 29 crystals whose d ln m/d ln V was 1 or more, another meta-GGA found no magnetic order in half, and typically differed by a factor of two in the rest."}, "notes": ["The remaining notes are on the crystal's structure and ground state.", "Without a U, r²SCAN can turn an insulating oxide or halide with moments into a metal.", "r²SCAN can give a metal moments that are too large, or that the real one lacks, and can choose the wrong order."], "caution": "The crystal's structure or ground state is in some doubt; see the notes after the results.", "structure": {"cell": {"a": 9.891, "c": 8.246}, "sites": [["Ba", "3a", 0, 0, 0], ["Sc", "9d", 0.5541, 0, 0], ["B", "3b", 0, 0, 0.5], ["B", "9e", 0.4439, 0, 0.5], ["O", "9e", 0.5842, 0, 0.5], ["O", "9e", 0.8604, 0, 0.5], ["O", "18f", 0.0251, 0.2234, 0.196]], "relaxed_in": "r²SCAN", "starting_structure": "a calculated one from the Alexandria database"}, "values": {"log_moment_slope_with_log_volume": 0.6, "hydrostatic_bulk_modulus_GPa": 124}, "ground_state": {"method": "r²SCAN", "program": "dft", "energy_above_hull_meV_per_atom": 48, "magnetic_order": "ferromagnetic", "kind_of_order_is_decided_in_this_method": false}, "notes_on_the_results": {"notes": ["With 2% less and more volume (steps of 0.02 in ln V), and the shape and atoms relaxed, in the same magnetic order, the pressure changes by +2.57 and −2.38 GPa, which is a bulk modulus of 124 GPa. Each 1% of volume changes a by 0.15% and c by 0.71%.", "The integral of the spin density's size, which is 0.06 μB per atom, changes by −1.41% when squeezed and by +0.97% when stretched, so d ln m/d ln V is 0.60. The net moment changes by −0.009 and +0.005 μB per formula unit.", "The remaining notes are on the crystal's structure and ground state.", "The magnetic order is undecided, since the lowest states are too close to rank with confidence.", "The ground state's Fermi level lies about 0.4 eV below a gap of about 4.6 eV, with 1 hole between them for every 20 atoms. A functional without exact exchange, or a high symmetry, can spread out a carrier that the real crystal traps."]}, "run_times": {"this_property": ["r²SCAN relaxation in a fixed cell, 5 runs (20 atoms, 448 k-points, spin-polarised): from 35 s (3 steps) to 57 s (5 steps) on 16 vCPUs (AMD EPYC), summing to 4.0 min."]}}